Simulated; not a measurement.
{"formula": "Pt2GeO6", "space_group": "C2/m", "property": "phonon spectrum", "method": {"name": "harmonic phonons by finite displacements in r²SCAN+rVV10", "program": "The DFT code for the forces and phonopy 4.13 for the interpolation, with our own scripts for the force constants and sums", "known_error": "In our tests of r²SCAN on insulators without moments, the highest optical frequency at Γ, without any longitudinal shift, was typically 1.3% from the measured one (91 crystals) and the entropy at 298 K 1.2% (62), with nine in ten within about 6 and 4%, but one soft polar mode was 30% too low."}, "notes": ["The force constants are from frozen waves at 14 distinct wavevectors, on a superlattice that is at least 12 Å across.", "The LO–TO splitting is from Born charges and ε∞ found by perturbation theory with r²SCAN.", "The optical frequencies at Γ are without the shift of the longitudinal modes.", "The sums over the modes are given whether or not the crystal survives to each temperature, and leave out anharmonicity and thermal expansion.", "An instability between the calculated wavevectors could be missed, as could a weak one to a uniform strain.", "The Debye temperature is that of a Debye spectrum with the same mean frequency, and can lie far from the usual one, which rests on the sound waves.", "Wavevectors q are in the reciprocal axes of the conventional cell.", "The values leave out spin–orbit coupling.", "The remaining notes are on the crystal's structure and ground state.", "In our tests on compounds of Rh, Ir, Pd, Pt or Au with oxygen or a halogen, the gap in r²SCAN+rVV10 was typically 30 to 50% narrower than HSE06's, which may itself be too wide."], "caution": "Some of these results are doubtful; see the notes after them.", "structure": {"cell": {"a": 12.246, "b": 3.026, "c": 5.577, "beta": 95.34}, "sites": [["Pt", "4i", 0.3368, 0, 0.6712], ["Ge", "2a", 0, 0, 0], ["O", "4i", 0.1535, 0, 0.089], ["O", "4i", 0.1731, 0, 0.568], ["O", "4i", 0.4984, 0, 0.7755]], "relaxed_in": "r²SCAN+rVV10", "starting_structure": "a calculated one from the Alexandria database"}, "values": {"has_imaginary_modes": false, "highest_frequency_cm-1": 674, "optical_frequencies_at_gamma_cm-1": [110, 129, 152, 177, 238, 313, 398, 421, 432, 509, 514, 530, 532, 560, 574, 577, 581, 590, 592, 596, 599, 612, 614, 635], "highest_longitudinal_frequency_at_gamma_cm-1": 674, "frequencies_at_zone_boundary_cm-1": {"q = (1, 0, 1/2)": [34, 35, 62, 114, 134, 148, 176, 238, 316, 400, 416, 427, 507, 509, 530, 538, 548, 572, 575, 575, 590, 596, 602, 609, 620, 628, 651], "q = (0, 0, 1/2)": [52, 59, 78, 100, 134, 157, 168, 196, 339, 391, 426, 461, 490, 533, 554, 558, 564, 573, 579, 589, 592, 593, 602, 605, 610, 630, 639], "q = (1, 0, 0)": [52, 56, 83, 98, 131, 157, 161, 197, 339, 384, 427, 443, 448, 547, 559, 573, 574, 576, 585, 585, 586, 589, 593, 610, 617, 628, 640], "q = (1/2, 1/2, 1/2)": [135, 140, 150, 203, 218, 242, 277, 280, 340, 414, 427, 430, 518, 520, 536, 536, 541, 564, 568, 570, 579, 591, 604, 606, 612, 630, 633], "q = (1/2, 1/2, 0)": [137, 139, 145, 204, 217, 241, 276, 282, 341, 391, 423, 432, 507, 515, 536, 540, 547, 561, 570, 572, 576, 598, 602, 610, 616, 635, 636]}, "dispersion_cm-1": {"(ζ, 0, 0)": {"ζ = 0": [0, 0, 0, 110, 129, 152, 177, 238, 318, 398, 421, 442, 514, 519, 530, 560, 573, 574, 577, 581, 590, 592, 599, 609, 614, 630, 657], "ζ = 1/2": [26, 46, 73, 85, 130, 150, 189, 207, 331, 390, 425, 435, 480, 541, 547, 566, 575, 577, 578, 582, 588, 592, 593, 611, 614, 629, 650], "ζ = 1": [52, 56, 83, 98, 131, 157, 161, 197, 339, 384, 427, 443, 448, 547, 559, 573, 574, 576, 585, 585, 586, 589, 593, 610, 617, 628, 640]}, "(0, ζ, 0)": {"ζ = 0": [0, 0, 0, 110, 129, 152, 188, 238, 313, 398, 432, 450, 509, 514, 530, 532, 560, 574, 581, 590, 590, 596, 599, 612, 614, 635, 674], "ζ = 1/2": [138, 138, 145, 204, 217, 241, 276, 283, 341, 394, 416, 435, 508, 519, 533, 540, 548, 558, 563, 576, 586, 591, 598, 614, 616, 635, 636], "ζ = 1": [52, 56, 83, 98, 131, 157, 161, 197, 339, 384, 427, 443, 448, 547, 559, 573, 574, 576, 585, 585, 586, 589, 593, 610, 617, 628, 640]}, "(0, 0, ζ)": {"ζ = 0": [0, 0, 0, 110, 129, 152, 177, 238, 317, 398, 421, 456, 514, 522, 530, 560, 574, 577, 581, 590, 592, 596, 599, 602, 614, 617, 647], "ζ = 1/4*": [27, 42, 74, 84, 132, 154, 188, 207, 330, 395, 424, 457, 502, 528, 542, 557, 572, 575, 580, 589, 593, 594, 601, 602, 610, 624, 645], "ζ = 1/2": [52, 59, 78, 100, 134, 157, 168, 196, 339, 391, 426, 461, 490, 533, 554, 558, 564, 573, 579, 589, 592, 593, 602, 605, 610, 630, 639]}}, "density_of_states": {"bin_width_cm-1": 40, "percent_of_modes": [1, 3, 4, 8, 4, 5, 3, 3, 2, 3, 5, 3, 5, 14, 18, 14, 4]}, "mean_frequency_cm-1": 428, "mean_frequency_by_element_cm-1": {"Pt": 210, "Ge": 258, "O": 529}, "debye_temperature_of_the_mean_frequency_K": 821, "widest_gap_cm-1": 38, "branch_groups": [{"branches": 9, "range_cm-1": [0, 341], "kinetic_energy_percent": {"Pt": 59, "Ge": 28, "O": 13}}, {"branches": 18, "range_cm-1": [379, 674], "kinetic_energy_percent": {"O": 94}}], "zero_point_energy_meV_per_atom": 79.6, "vibrational_free_energy_meV_per_atom": {"50 K": 79, "100 K": 78, "200 K": 71, "298 K": 59, "600 K": -14, "1000 K": -163}, "vibrational_entropy_J_per_K_mol_atoms": {"50 K": 1.1, "100 K": 3.6, "200 K": 9.6, "298 K": 15.5, "600 K": 29.7, "1000 K": 41.6}, "isochoric_heat_capacity_J_per_K_mol_atoms": {"50 K": 2.2, "100 K": 5.5, "200 K": 12.4, "298 K": 17.2, "600 K": 22.5, "1000 K": 24.0}, "isochoric_specific_heat_at_298_K_J_per_g_K": 0.278, "mean_on_site_force_constant_N_per_m": {"Pt": 743, "Ge": 357, "O": 277}, "rms_displacement_along_one_axis_at_298_K_Å": null, "rms_displacement_along_one_axis_at_0_K_Å": {"Pt": 0.025, "Ge": 0.035, "O": 0.049}, "rms_displacement_by_axis_at_298_K_Å": null}, "ground_state": {"method": "r²SCAN+rVV10", "program": "dft", "energy_above_hull_meV_per_atom": 107, "magnetic_order": "none"}, "notes_on_the_results": {"notes": ["The zone's boundary is listed only where a wave doubles the cell. The softest mode there has 70% of its kinetic energy on Pt, 17% on O and 13% on Ge.", "In the interpolation, a few waves near zero frequency give 13% of the atoms' mass-weighted mean square displacement when warm. So the displacements at 298 K are unsettled and may be far off, and those at 0 K and the sums at 50 to 200 K are less sure than the rest.", "The displacements at 0 K are rough, since they rest on long waves that slide layers, chains or molecules past one another.", "The dispersion's lines are in the reciprocal axes of the conventional cell, and run from Γ up to the wave that doubles the primitive cell. A point with * is interpolated, which is least sure for the lowest branches, and can make a real mode imaginary. At ζ = 0 the longitudinal modes have their shift for that direction. Here the interpolation may well make the lowest modes too soft."]}, "run_times": {"this_property": ["r²SCAN+rVV10 single point (9 atoms, 288 k-points): 14 s on 4 vCPUs (AMD EPYC).", "r²SCAN+rVV10 single point, 169 runs: from 5 s (9 atoms, 288 k-points) to 44 s (36 atoms, 72 k-points) on 16 vCPUs, summing to 67 min.", "r²SCAN DFPT permittivity and Born charges with their ground state (9 atoms, 162 k-points, further k-points of its own for the field's response): 10 s on 16 vCPUs (AMD EPYC).", "phonopy, phonon spectrum and thermal properties from given force constants (9 atoms): 5 s on 4 vCPUs (AMD EPYC).", "phonopy, phonon density of states from given force constants (9 atoms): 3 s on 4 vCPUs (AMD EPYC).", "phonopy, phonon dispersion from given force constants (9 atoms): 2 s on 4 vCPUs (AMD EPYC).", "Together these used 18 vCPU-hours."]}}